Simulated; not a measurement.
{"formula": "LaCuSi", "space_group": "P6_3/mmc", "property": "surface energy and work function", "of": {"face": "(0 0 0 1)", "termination": "half a plane of La, with CuSi at 2.10 Å beneath it as cut"}, "method": {"name": "r²SCAN on a slab", "program": "our DFT code", "known_error": "In our r²SCAN tests, work functions were 0.2 eV too low on average and up to 0.7 (37 faces of 16 crystals), and five elements' mean surface energies within 21% of measurement; compounds' are untested."}, "notes": ["The surface stress is rough: in our test on one face of a metal, it went from 0.8 to 1.9 N/m with the mesh and the thickness.", "The cut leaves half of one plane on each side, and a face that ends in a whole plane can have very different values.", "The cut breaks 19.5 La–Cu (3.21 Å) and 19.5 La–Si (3.21 Å) bonds per nm², for the two new faces together.", "The slab is bare and stoichiometric. A learned potential (PET-OMat) chose its cut and starting positions, from which r²SCAN relaxed it. A reconstruction may have been missed, and no other thickness was tried."], "structure": {"cell": {"a": 4.215, "c": 8.391}, "sites": [["La", "2a", 0, 0, 0], ["Cu", "2c", "1/3", "2/3", 0.25], ["Si", "2d", "1/3", "2/3", 0.75]], "relaxed_in": "r²SCAN", "starting_structure": "a measured one from the Crystallography Open Database", "slab": {"atoms": 24, "thickness_A": 16.8, "surface_cell": {"a": 4.21, "b": 7.3, "gamma": 90.0}}}, "values": {"surface_energy_J_per_m2": 1.4, "work_function_eV": 1.76, "tensile_surface_stress_averaged_over_directions_N_per_m": 0.5, "outer_atoms_move_out_from_slab_middle_A": {"La": -0.4}}, "ground_state": {"method": "r²SCAN", "program": "our DFT code", "energy_above_hull_meV_per_atom": 0, "magnetic_order": "none"}, "notes_on_the_results": {"notes": ["Another cut of this face gives 1.64 J/m², as the mean of its two sides.", "The remaining notes are on the crystal's structure and ground state.", "An estimate puts this formula's other structure higher. It rests on a stored DFT result in VASP's r²SCAN, shifted by a fit to the scale of our DFT code's r²SCAN. Only the shift depends on a structure that a learned potential relaxed."]}, "run_times": {"this_property": ["The learned potential PET-OMat, first guess at the structure, which DFT may not use (6 atoms): 10 s on 4 vCPUs (AMD EPYC).", "The learned potential PET-OMat, screening and relaxations of candidate slabs, 3 runs (at most 112 atoms): from 25 s (1 face) to 4.3 min (13 faces) on 16 vCPUs, summing to 5.5 min.", "Our DFT code, r²SCAN relaxation in a fixed cell, 4 runs (cell with vacuum): from 16 s (12 atoms, 81 k-points, 6 steps) to 71 s (24 atoms, 45 k-points, 6 steps) on 16 vCPUs (AMD EPYC), summing to 2.9 min.", "Our DFT code, r²SCAN single point, 4 runs: from 22 s (12 atoms, 832 k-points) to 72 s (24 atoms, 91 k-points, cell with vacuum) on 16 vCPUs (AMD EPYC), summing to 2.9 min.", "Our DFT code, r²SCAN single point, 4 runs: from 14 s (6 atoms, 1,352 k-points) to 81 s (6 atoms, 1,560 k-points) on 4 vCPUs (AMD EPYC), summing to 3.0 min.", "Together these used 3.2 vCPU-hours.", "These runs were for 4 cuts of its faces together."]}}